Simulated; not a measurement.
{"material": "amorphous Tb₀.₈Mg₀.₂O₁.₄ on GaN", "family": "amorphous insulators on GaN and silicon carbide", "design": {"channel": "GaN", "host": "Tb", "guest": "Mg", "share": 0.2, "nitrogen": 0}, "what": "one periodic stack of amorphous Tb₀.₈Mg₀.₂O₁.₄ and GaN(0001), with two interfaces", "formula": "Ga120Mg9Tb36H18N120O72", "method": "Quenched from the melt with the learned potential PET-MAD, and partly relaxed in r²SCAN (our DFT code) with the channel's inner planes held. The barriers use this stack's line-up, HSE06 edges for the channel, and dielectric-dependent PBE0 edges for the vibrating glass. The channel is two mirrored halves, whose backs are capped with hydrogen and face each other across a gap.", "check_against_measurements": {"summary": "Barriers for holes were compared with 18 photoemission values from three groups, mostly of simple oxides on GaN. A change of insulator within one group's values was 0.63 eV off, against 1.03 eV for predicting no change, but among the metal oxides alone it was hardly better than predicting no change. Barriers for electrons failed the same check (1.6 eV off, no better than no change), and oxynitrides, the interface's own dipole and the other properties are unchecked.", "properties": {"barrier for holes": {"bar": "missed, with an error in a change of 0.63 eV, where 0.5 was allowed and predicting no change gives 1.03", "least_change_taken_as_resolved": "0.65 eV"}}, "failed": {"barrier for electrons": "an error in a change of 1.63 eV, against a bar of 0.50 and 1.60 for predicting no change"}}, "known_limit": "Against 12 measured cases on GaN and SiC, ten of this method's conduction edges were within about 0.8 eV, as often high as low. MgO's was about 3 eV too low, and that of an oxide of Al and Ti 1.5 eV too high. So a change in the barrier for electrons between insulators was no better than predicting none. Where our DFT code holds a lanthanide's 4f shell in the core, it uses pslibrary's PAW files with an added f projector. That projector was set by agreement with VASP, so a repeat in VASP isn't wholly independent.", "caveats": ["The learned potential treated Tb as Y. DFT has Tb with its 4f shell in the core, so the edges leave out any 4f levels.", "By our own rule, a cell is partly crystallised if its cations' strongest Bragg peak is over half a perfect crystal's. Glassy ones have 0.15 to 0.4 of it, and some lie between.", "The hybrid's gaps of these glasses can miss those of real films by about 2 eV either way. Silica's is 9.9 eV against a measured 8.9 (Afanas'ev and Stesmans, 2000), and MgO's barriers on GaN are 2.3 eV for holes and 0.1 for electrons, against a measured 1.2 and 2.8 (Supardan and colleagues, 2019)."], "quench_ps": 13.8, "partly_crystallised": false, "strongest_bragg_peak_of_the_cations": 0.232, "barriers_ev": {"electrons": 0.808, "holes": 1.489}, "r2scan_gap_at_one_k_point_ev": 2.39, "largest_force_left_ev_angstrom": 0.109, "structure_from_learned_potential": {"lattice_angstrom": [[9.567, 5.524, 0.0], [-9.567, 5.524, 0.0], [0.0, 0.0, 46.616]], "sites_fractional": [["Ga", 0.0089, 0.5037, 0.6029], ["Ga", 0.1766, 0.8393, 0.6039], ["Ga", 0.0068, 0.0027, 0.6026], ["Ga", 0.1654, 0.3322, 0.6011], ["Ga", 0.3401, 0.6685, 0.5999], ["Ga", 0.3362, 0.1718, 0.6034], ["Ga", 0.5032, 0.4997, 0.5991], ["Ga", 0.6756, 0.8361, 0.602], ["Ga", 0.5043, 0.0098, 0.6003], ["Ga", 0.6727, 0.3381, 0.6041], ["Ga", 0.8442, 0.6692, 0.6037], ["Ga", 0.833, 0.1654, 0.601], ["N", 0.1731, 0.6724, 0.5882], ["N", 0.3355, 0.005, 0.5883], ["N", 0.1701, 0.1677, 0.5877], ["N", 0.3346, 0.499, 0.5872], ["N", 0.5095, 0.841, 0.5885], ["N", 0.5056, 0.333, 0.5881], ["N", 0.6757, 0.6691, 0.5888], ["N", 0.8393, 0.0007, 0.588], ["N", 0.6712, 0.1733, 0.5876], ["N", 0.8399, 0.5034, 0.5893], ["N", 0.007, 0.8347, 0.5895], ["N", 0.9998, 0.3344, 0.588], ["Ga", 0.1668, 0.6677, 0.5465], ["Ga", 0.3327, 0.0005, 0.5465], ["Ga", 0.1673, 0.1665, 0.5463], ["Ga", 0.3329, 0.4994, 0.5456], ["Ga", 0.5017, 0.8348, 0.5463], ["Ga", 0.5007, 0.3319, 0.5464], ["Ga", 0.6688, 0.6675, 0.5464], ["Ga", 0.8344, 0.0001, 0.5463], ["Ga", 0.6675, 0.1683, 0.5461], ["Ga", 0.8339, 0.5002, 0.5471], ["Ga", 0.001, 0.8333, 0.547], ["Ga", 0.9999, 0.3338, 0.5463], ["N", 0.0, 0.5, 0.5324], ["N", 0.1667, 0.8333, 0.5324], ["N", 0.0, 0.0, 0.5324], ["N", 0.1667, 0.3333, 0.5324], ["N", 0.3333, 0.6667, 0.5324], ["N", 0.3333, 0.1667, 0.5324], ["N", 0.5, 0.5, 0.5324], ["N", 0.6667, 0.8333, 0.5324], ["N", 0.5, 0.0, 0.5324], ["N", 0.6667, 0.3333, 0.5324], ["N", 0.8333, 0.6667, 0.5324], ["N", 0.8333, 0.1667, 0.5324], ["Ga", 0.0, 0.5, 0.4905], ["Ga", 0.1667, 0.8333, 0.4905], ["Ga", 0.0, 0.0, 0.4905], ["Ga", 0.1667, 0.3333, 0.4905], ["Ga", 0.3333, 0.6667, 0.4905], ["Ga", 0.3333, 0.1667, 0.4905], ["Ga", 0.5, 0.5, 0.4905], ["Ga", 0.6667, 0.8333, 0.4905], ["Ga", 0.5, 0.0, 0.4905], ["Ga", 0.6667, 0.3333, 0.4905], ["Ga", 0.8333, 0.6667, 0.4905], ["Ga", 0.8333, 0.1667, 0.4905], ["N", 0.1667, 0.6667, 0.4767], ["N", 0.3333, 1.0, 0.4767], ["N", 0.1667, 0.1667, 0.4767], ["N", 0.3333, 0.5, 0.4767], ["N", 0.5, 0.8333, 0.4767], ["N", 0.5, 0.3333, 0.4767], ["N", 0.6667, 0.6667, 0.4767], ["N", 0.8333, 1.0, 0.4767], ["N", 0.6667, 0.1667, 0.4767], ["N", 0.8333, 0.5, 0.4767], ["N", 0.0, 0.8333, 0.4767], ["N", 1.0, 0.3333, 0.4767], ["Ga", 0.1667, 0.6667, 0.4347], ["Ga", 0.3333, 1.0, 0.4347], ["Ga", 0.1667, 0.1667, 0.4347], ["Ga", 0.3333, 0.5, 0.4347], ["Ga", 0.5, 0.8333, 0.4347], ["Ga", 0.5, 0.3333, 0.4347], ["Ga", 0.6667, 0.6667, 0.4347], ["Ga", 0.8333, 1.0, 0.4347], ["Ga", 0.6667, 0.1667, 0.4347], ["Ga", 0.8333, 0.5, 0.4347], ["Ga", 0.0, 0.8333, 0.4347], ["Ga", 1.0, 0.3333, 0.4347], ["N", 0.0, 0.5, 0.421], ["N", 0.1667, 0.8333, 0.421], ["N", 0.0, 0.0, 0.421], ["N", 0.1667, 0.3333, 0.421], ["N", 0.3333, 0.6667, 0.421], ["N", 0.3333, 0.1667, 0.421], ["N", 0.5, 0.5, 0.421], ["N", 0.6667, 0.8333, 0.421], ["N", 0.5, 0.0, 0.421], ["N", 0.6667, 0.3333, 0.421], ["N", 0.8333, 0.6667, 0.421], ["N", 0.8333, 0.1667, 0.421], ["Ga", 0.0, 0.5, 0.379], ["Ga", 0.1667, 0.8333, 0.379], ["Ga", 0.0, 0.0, 0.379], ["Ga", 0.1667, 0.3333, 0.379], ["Ga", 0.3333, 0.6667, 0.379], ["Ga", 0.3333, 0.1667, 0.379], ["Ga", 0.5, 0.5, 0.379], ["Ga", 0.6667, 0.8333, 0.379], ["Ga", 0.5, 0.0, 0.379], ["Ga", 0.6667, 0.3333, 0.379], ["Ga", 0.8333, 0.6667, 0.379], ["Ga", 0.8333, 0.1667, 0.379], ["N", 0.1667, 0.6667, 0.3653], ["N", 0.3333, 1.0, 0.3653], ["N", 0.1667, 0.1667, 0.3653], ["N", 0.3333, 0.5, 0.3653], ["N", 0.5, 0.8333, 0.3653], ["N", 0.5, 0.3333, 0.3653], ["N", 0.6667, 0.6667, 0.3653], ["N", 0.8333, 1.0, 0.3653], ["N", 0.6667, 0.1667, 0.3653], ["N", 0.8333, 0.5, 0.3653], ["N", 0.0, 0.8333, 0.3653], ["N", 1.0, 0.3333, 0.3653], ["H", 0.3333, 1.0, 0.3434], ["H", 0.1667, 0.1667, 0.3434], ["H", 0.3333, 0.5, 0.3434], ["H", 0.5, 0.8333, 0.3434], ["H", 0.6667, 0.6667, 0.3434], ["H", 0.6667, 0.1667, 0.3434], ["H", 0.8333, 0.5, 0.3434], ["H", 0.0, 0.8333, 0.3434], ["H", 1.0, 0.3333, 0.3434], ["Ga", 0.998, 0.5055, 0.9978], ["Ga", 0.1726, 0.8311, 0.9963], ["Ga", 0.9987, 0.0005, 0.9986], ["Ga", 0.1595, 0.3296, 0.998], ["Ga", 0.3289, 0.6692, 0.0054], ["Ga", 0.3266, 0.1621, 0.0], ["Ga", 0.4975, 0.4955, 0.9983], ["Ga", 0.6568, 0.8265, 0.999], ["Ga", 0.5008, 0.0012, 0.0022], ["Ga", 0.6612, 0.3348, 0.9983], ["Ga", 0.8343, 0.6667, 0.0073], ["Ga", 0.833, 0.1687, 0.9978], ["N", 0.1585, 0.6669, 0.0151], ["N", 0.3305, 0.9979, 0.0139], ["N", 0.1603, 0.1658, 0.0136], ["N", 0.331, 0.4961, 0.0131], ["N", 0.5013, 0.8342, 0.0159], ["N", 0.4953, 0.3306, 0.0132], ["N", 0.6635, 0.663, 0.0133], ["N", 0.8285, 0.9971, 0.0118], ["N", 0.6699, 0.1733, 0.0131], ["N", 0.8269, 0.4965, 0.0144], ["N", 0.0035, 0.8347, 0.0121], ["N", 0.9969, 0.3364, 0.0121], ["Ga", 0.1642, 0.667, 0.0561], ["Ga", 0.3325, 0.9993, 0.0554], ["Ga", 0.1661, 0.1673, 0.0553], ["Ga", 0.3327, 0.4979, 0.0553], ["Ga", 0.5011, 0.8342, 0.0568], ["Ga", 0.4997, 0.3329, 0.0552], ["Ga", 0.6642, 0.6661, 0.0562], ["Ga", 0.8327, 0.0001, 0.0546], ["Ga", 0.6681, 0.1683, 0.0552], ["Ga", 0.8326, 0.4973, 0.0563], ["Ga", 0.0035, 0.8359, 0.0556], ["Ga", 0.9999, 0.334, 0.0546], ["N", 0.0, 0.5, 0.0694], ["N", 0.1667, 0.8333, 0.0694], ["N", 0.0, 0.0, 0.0694], ["N", 0.1667, 0.3333, 0.0694], ["N", 0.3333, 0.6667, 0.0694], ["N", 0.3333, 0.1667, 0.0694], ["N", 0.5, 0.5, 0.0694], ["N", 0.6667, 0.8333, 0.0694], ["N", 0.5, 0.0, 0.0694], ["N", 0.6667, 0.3333, 0.0694], ["N", 0.8333, 0.6667, 0.0694], ["N", 0.8333, 0.1667, 0.0694], ["Ga", 0.0, 0.5, 0.1114], ["Ga", 0.1667, 0.8333, 0.1114], ["Ga", 0.0, 0.0, 0.1114], ["Ga", 0.1667, 0.3333, 0.1114], ["Ga", 0.3333, 0.6667, 0.1114], ["Ga", 0.3333, 0.1667, 0.1114], ["Ga", 0.5, 0.5, 0.1114], ["Ga", 0.6667, 0.8333, 0.1114], ["Ga", 0.5, 0.0, 0.1114], ["Ga", 0.6667, 0.3333, 0.1114], ["Ga", 0.8333, 0.6667, 0.1114], ["Ga", 0.8333, 0.1667, 0.1114], ["N", 0.1667, 0.6667, 0.1252], ["N", 0.3333, 1.0, 0.1252], ["N", 0.1667, 0.1667, 0.1252], ["N", 0.3333, 0.5, 0.1252], ["N", 0.5, 0.8333, 0.1252], ["N", 0.5, 0.3333, 0.1252], ["N", 0.6667, 0.6667, 0.1252], ["N", 0.8333, 1.0, 0.1252], ["N", 0.6667, 0.1667, 0.1252], ["N", 0.8333, 0.5, 0.1252], ["N", 0.0, 0.8333, 0.1252], ["N", 1.0, 0.3333, 0.1252], ["Ga", 0.1667, 0.6667, 0.1671], ["Ga", 0.3333, 1.0, 0.1671], ["Ga", 0.1667, 0.1667, 0.1671], ["Ga", 0.3333, 0.5, 0.1671], ["Ga", 0.5, 0.8333, 0.1671], ["Ga", 0.5, 0.3333, 0.1671], ["Ga", 0.6667, 0.6667, 0.1671], ["Ga", 0.8333, 1.0, 0.1671], ["Ga", 0.6667, 0.1667, 0.1671], ["Ga", 0.8333, 0.5, 0.1671], ["Ga", 0.0, 0.8333, 0.1671], ["Ga", 1.0, 0.3333, 0.1671], ["N", 0.0, 0.5, 0.1809], ["N", 0.1667, 0.8333, 0.1809], ["N", 0.0, 0.0, 0.1809], ["N", 0.1667, 0.3333, 0.1809], ["N", 0.3333, 0.6667, 0.1809], ["N", 0.3333, 0.1667, 0.1809], ["N", 0.5, 0.5, 0.1809], ["N", 0.6667, 0.8333, 0.1809], ["N", 0.5, 0.0, 0.1809], ["N", 0.6667, 0.3333, 0.1809], ["N", 0.8333, 0.6667, 0.1809], ["N", 0.8333, 0.1667, 0.1809], ["Ga", 0.0, 0.5, 0.2229], ["Ga", 0.1667, 0.8333, 0.2229], ["Ga", 0.0, 0.0, 0.2229], ["Ga", 0.1667, 0.3333, 0.2229], ["Ga", 0.3333, 0.6667, 0.2229], ["Ga", 0.3333, 0.1667, 0.2229], ["Ga", 0.5, 0.5, 0.2229], ["Ga", 0.6667, 0.8333, 0.2229], ["Ga", 0.5, 0.0, 0.2229], ["Ga", 0.6667, 0.3333, 0.2229], ["Ga", 0.8333, 0.6667, 0.2229], ["Ga", 0.8333, 0.1667, 0.2229], ["N", 0.1667, 0.6667, 0.2366], ["N", 0.3333, 1.0, 0.2366], ["N", 0.1667, 0.1667, 0.2366], ["N", 0.3333, 0.5, 0.2366], ["N", 0.5, 0.8333, 0.2366], ["N", 0.5, 0.3333, 0.2366], ["N", 0.6667, 0.6667, 0.2366], ["N", 0.8333, 1.0, 0.2366], ["N", 0.6667, 0.1667, 0.2366], ["N", 0.8333, 0.5, 0.2366], ["N", 0.0, 0.8333, 0.2366], ["N", 1.0, 0.3333, 0.2366], ["H", 0.3333, 1.0, 0.2585], ["H", 0.1667, 0.1667, 0.2585], ["H", 0.3333, 0.5, 0.2585], ["H", 0.5, 0.8333, 0.2585], ["H", 0.6667, 0.6667, 0.2585], ["H", 0.6667, 0.1667, 0.2585], ["H", 0.8333, 0.5, 0.2585], ["H", 0.0, 0.8333, 0.2585], ["H", 1.0, 0.3333, 0.2585], ["O", 0.8225, 0.7226, 0.9166], ["O", 0.5874, 0.0109, 0.8503], ["O", 0.1453, 0.2854, 0.6978], ["Tb", 0.529, 0.4121, 0.7294], ["Mg", 0.9014, 0.4202, 0.8701], ["Tb", 0.436, 0.2978, 0.9294], ["O", 0.5737, 0.4685, 0.8988], ["O", 0.7395, 0.5353, 0.7745], ["Tb", 0.0515, 0.373, 0.7271], ["O", 0.3497, 0.7646, 0.6906], ["O", 0.2073, 0.1124, 0.7689], ["O", 0.6603, 0.359, 0.8413], ["Mg", 0.8477, 0.9443, 0.7374], ["Mg", 0.2166, 0.759, 0.7199], ["O", 0.8066, 0.9925, 0.7956], ["O", 0.6624, 0.7901, 0.8737], ["O", 0.2198, 0.9595, 0.709], ["Tb", 0.1472, 0.4312, 0.836], ["Tb", 0.1931, 0.1141, 0.8588], ["O", 0.4458, 0.112, 0.9143], ["O", 0.6446, 0.7961, 0.9596], ["O", 0.3034, 0.1577, 0.9616], ["O", 0.5799, 0.1066, 0.6959], ["O", 0.0396, 0.9068, 0.8334], ["Tb", 0.0333, 0.8553, 0.6714], ["O", 0.2207, 0.5796, 0.7356], ["O", 0.0934, 0.9126, 0.8876], ["Mg", 0.3255, 0.523, 0.9533], ["Mg", 0.6918, 0.1839, 0.6612], ["Tb", 0.3329, 0.0037, 0.758], ["O", 0.1461, 0.3117, 0.64], ["O", 0.699, 0.1657, 0.7764], ["O", 0.1699, 0.433, 0.7887], ["Tb", 0.3858, 0.8329, 0.9367], ["O", 0.1596, 0.3466, 0.9581], ["O", 0.9136, 0.4128, 0.755], ["Tb", 0.5958, 0.6566, 0.9197], ["Tb", 0.5145, 0.8624, 0.6597], ["Tb", 0.9749, 0.1521, 0.6656], ["O", 0.4992, 0.5576, 0.6966], ["O", 0.6509, 0.3495, 0.9577], ["O", 0.995, 0.9942, 0.9587], ["Tb", 0.535, 0.4662, 0.8532], ["Tb", 0.0014, 0.9885, 0.7948], ["Mg", 0.723, 0.996, 0.8768], ["O", 0.5065, 0.4957, 0.6382], ["O", 0.4936, 0.7364, 0.7999], ["O", 0.3243, 0.794, 0.8839], ["O", 0.3164, 0.6761, 0.9675], ["Tb", 0.5918, 0.9405, 0.7777], ["O", 0.37, 0.2496, 0.7008], ["O", 0.2005, 0.8507, 0.9567], ["O", 0.8064, 0.1327, 0.64], ["Tb", 0.1569, 0.989, 0.9324], ["Tb", 0.8732, 0.4852, 0.6721], ["O", 0.3399, 0.034, 0.8545], ["O", 0.9402, 0.6198, 0.8596], ["Tb", 0.167, 0.8051, 0.8542], ["O", 0.7114, 0.6372, 0.8285], ["O", 0.0881, 0.4309, 0.8828], ["O", 0.0309, 0.6706, 0.6983], ["O", 0.5017, 0.2229, 0.7502], ["Tb", 0.4775, 0.7677, 0.8447], ["Tb", 0.2917, 0.3203, 0.7895], ["O", 0.9533, 0.9749, 0.7006], ["Tb", 0.9168, 0.6287, 0.7445], ["Tb", 0.6667, 0.6851, 0.7827], ["Tb", 0.2552, 0.6716, 0.7814], ["Tb", 0.3861, 0.079, 0.6757], ["O", 0.6482, 0.8251, 0.7439], ["O", 0.8399, 0.1631, 0.9572], ["O", 0.9052, 0.0753, 0.8966], ["O", 0.4582, 0.5075, 0.7617], ["Tb", 0.8097, 0.9712, 0.9382], ["Tb", 0.1548, 0.1223, 0.7223], ["Tb", 0.8209, 0.512, 0.817], ["O", 0.196, 0.8521, 0.6448], ["O", 0.8104, 0.351, 0.9063], ["O", 0.4855, 0.4922, 0.958], ["Tb", 0.5136, 0.1452, 0.8254], ["O", 0.8904, 0.8199, 0.7613], ["O", 0.356, 0.6824, 0.6386], ["O", 0.2253, 0.2195, 0.9025], ["O", 0.3839, 0.2814, 0.8276], ["O", 0.9887, 0.1615, 0.75], ["O", 0.1332, 0.7597, 0.7611], ["O", 0.2253, 0.666, 0.8292], ["O", 0.6975, 0.3463, 0.6437], ["Tb", 0.8686, 0.7795, 0.87], ["O", 0.035, 0.5253, 0.6419], ["O", 0.8764, 0.3016, 0.6943], ["O", 0.0072, 0.9965, 0.6421], ["O", 0.3876, 0.6263, 0.9182], ["O", 0.8585, 0.6708, 0.6464], ["Mg", 0.461, 0.0028, 0.883], ["O", 0.9679, 0.542, 0.9615], ["Tb", 0.7037, 0.2556, 0.7328], ["Tb", 0.0604, 0.2742, 0.9162], ["Mg", 0.2014, 0.68, 0.6587], ["Tb", 0.4396, 0.6798, 0.7253], ["O", 0.5092, 0.0326, 0.6403], ["Tb", 0.91, 0.2361, 0.7901], ["Tb", 0.6609, 0.6425, 0.6633], ["O", 0.1014, 0.2041, 0.8216], ["O", 0.61, 0.9769, 0.9108], ["O", 0.4098, 0.9667, 0.7972], ["O", 0.7359, 0.4724, 0.712], ["O", 0.6716, 0.8187, 0.6429], ["O", 0.9248, 0.3745, 0.8282], ["Mg", 0.2722, 0.594, 0.8872], ["Tb", 0.3293, 0.3626, 0.6659], ["O", 0.3683, 0.5394, 0.8554], ["Tb", 0.6586, 0.1712, 0.9342], ["Tb", 0.8255, 0.523, 0.9309], ["O", 0.5235, 0.0027, 0.9641], ["O", 0.3369, 0.1875, 0.6428], ["O", 0.4052, 0.8479, 0.7475]]}, "structure_after_r2scan": {"lattice_angstrom": [[9.567, 5.524, 0.0], [-9.567, 5.524, 0.0], [0.0, 0.0, 46.616]], "sites_fractional": [["Ga", 0.0067, 0.5009, 0.6029], ["Ga", 0.1746, 0.8369, 0.604], ["Ga", 0.0055, 0.0001, 0.6024], ["Ga", 0.164, 0.3299, 0.6015], ["Ga", 0.342, 0.6686, 0.5999], ["Ga", 0.3354, 0.1686, 0.6032], ["Ga", 0.5001, 0.4967, 0.5989], ["Ga", 0.6729, 0.8348, 0.6026], ["Ga", 0.5021, 0.0036, 0.6005], ["Ga", 0.6697, 0.3342, 0.6038], ["Ga", 0.8402, 0.6651, 0.6036], ["Ga", 0.8313, 0.1634, 0.6008], ["N", 0.1722, 0.6701, 0.5886], ["N", 0.3343, 0.0018, 0.5884], ["N", 0.1695, 0.166, 0.5878], ["N", 0.3325, 0.497, 0.5873], ["N", 0.5094, 0.839, 0.5877], ["N", 0.5038, 0.3309, 0.588], ["N", 0.6731, 0.6672, 0.5891], ["N", 0.8378, 0.9985, 0.5882], ["N", 0.6682, 0.1695, 0.5877], ["N", 0.8378, 0.5001, 0.5893], ["N", 0.0047, 0.8313, 0.5896], ["N", 0.9989, 0.3324, 0.5881], ["Ga", 0.1668, 0.6675, 0.5467], ["Ga", 0.3328, 0.0002, 0.5465], ["Ga", 0.1673, 0.1665, 0.5464], ["Ga", 0.3324, 0.4991, 0.5457], ["Ga", 0.5019, 0.8347, 0.546], ["Ga", 0.5005, 0.3317, 0.5463], ["Ga", 0.6686, 0.6676, 0.5466], ["Ga", 0.834, 0.9996, 0.5464], ["Ga", 0.6669, 0.1677, 0.5462], ["Ga", 0.8337, 0.4998, 0.547], ["Ga", 0.0008, 0.8329, 0.547], ["Ga", 0.9999, 0.3336, 0.5463], ["N", 0.0, 0.5, 0.5324], ["N", 0.1667, 0.8333, 0.5324], ["N", 0.0, 0.0, 0.5324], ["N", 0.1667, 0.3333, 0.5324], ["N", 0.3333, 0.6667, 0.5324], ["N", 0.3333, 0.1667, 0.5324], ["N", 0.5, 0.5, 0.5324], ["N", 0.6667, 0.8333, 0.5324], ["N", 0.5, 0.0, 0.5324], ["N", 0.6667, 0.3333, 0.5324], ["N", 0.8333, 0.6667, 0.5324], ["N", 0.8333, 0.1667, 0.5324], ["Ga", 0.0, 0.5, 0.4905], ["Ga", 0.1667, 0.8333, 0.4905], ["Ga", 0.0, 0.0, 0.4905], ["Ga", 0.1667, 0.3333, 0.4905], ["Ga", 0.3333, 0.6667, 0.4905], ["Ga", 0.3333, 0.1667, 0.4905], ["Ga", 0.5, 0.5, 0.4905], ["Ga", 0.6667, 0.8333, 0.4905], ["Ga", 0.5, 0.0, 0.4905], ["Ga", 0.6667, 0.3333, 0.4905], ["Ga", 0.8333, 0.6667, 0.4905], ["Ga", 0.8333, 0.1667, 0.4905], ["N", 0.1667, 0.6667, 0.4767], ["N", 0.3333, 1.0, 0.4767], ["N", 0.1667, 0.1667, 0.4767], ["N", 0.3333, 0.5, 0.4767], ["N", 0.5, 0.8333, 0.4767], ["N", 0.5, 0.3333, 0.4767], ["N", 0.6667, 0.6667, 0.4767], ["N", 0.8333, 1.0, 0.4767], ["N", 0.6667, 0.1667, 0.4767], ["N", 0.8333, 0.5, 0.4767], ["N", 0.0, 0.8333, 0.4767], ["N", 1.0, 0.3333, 0.4767], ["Ga", 0.1667, 0.6667, 0.4347], ["Ga", 0.3333, 1.0, 0.4347], ["Ga", 0.1667, 0.1667, 0.4347], ["Ga", 0.3333, 0.5, 0.4347], ["Ga", 0.5, 0.8333, 0.4347], ["Ga", 0.5, 0.3333, 0.4347], ["Ga", 0.6667, 0.6667, 0.4347], ["Ga", 0.8333, 1.0, 0.4347], ["Ga", 0.6667, 0.1667, 0.4347], ["Ga", 0.8333, 0.5, 0.4347], ["Ga", 0.0, 0.8333, 0.4347], ["Ga", 1.0, 0.3333, 0.4347], ["N", 0.0, 0.5, 0.421], ["N", 0.1667, 0.8333, 0.421], ["N", 0.0, 0.0, 0.421], ["N", 0.1667, 0.3333, 0.421], ["N", 0.3333, 0.6667, 0.421], ["N", 0.3333, 0.1667, 0.421], ["N", 0.5, 0.5, 0.421], ["N", 0.6667, 0.8333, 0.421], ["N", 0.5, 0.0, 0.421], ["N", 0.6667, 0.3333, 0.421], ["N", 0.8333, 0.6667, 0.421], ["N", 0.8333, 0.1667, 0.421], ["Ga", 0.0, 0.5, 0.379], ["Ga", 0.1667, 0.8333, 0.379], ["Ga", 0.0, 0.0, 0.379], ["Ga", 0.1667, 0.3333, 0.379], ["Ga", 0.3333, 0.6667, 0.379], ["Ga", 0.3333, 0.1667, 0.379], ["Ga", 0.5, 0.5, 0.379], ["Ga", 0.6667, 0.8333, 0.379], ["Ga", 0.5, 0.0, 0.379], ["Ga", 0.6667, 0.3333, 0.379], ["Ga", 0.8333, 0.6667, 0.379], ["Ga", 0.8333, 0.1667, 0.379], ["N", 0.1667, 0.6667, 0.3653], ["N", 0.3333, 1.0, 0.3653], ["N", 0.1667, 0.1667, 0.3653], ["N", 0.3333, 0.5, 0.3653], ["N", 0.5, 0.8333, 0.3653], ["N", 0.5, 0.3333, 0.3653], ["N", 0.6667, 0.6667, 0.3653], ["N", 0.8333, 1.0, 0.3653], ["N", 0.6667, 0.1667, 0.3653], ["N", 0.8333, 0.5, 0.3653], ["N", 0.0, 0.8333, 0.3653], ["N", 1.0, 0.3333, 0.3653], ["H", 0.3333, 1.0, 0.3434], ["H", 0.1667, 0.1667, 0.3434], ["H", 0.3333, 0.5, 0.3434], ["H", 0.5, 0.8333, 0.3434], ["H", 0.6667, 0.6667, 0.3434], ["H", 0.6667, 0.1667, 0.3434], ["H", 0.8333, 0.5, 0.3434], ["H", 0.0, 0.8333, 0.3434], ["H", 1.0, 0.3333, 0.3434], ["Ga", 0.9958, 0.5064, 0.9975], ["Ga", 0.1719, 0.8321, 0.9966], ["Ga", 0.0009, 0.0016, 0.9991], ["Ga", 0.1596, 0.3309, 0.9986], ["Ga", 0.3285, 0.6714, 0.0058], ["Ga", 0.3267, 0.1638, 0.0005], ["Ga", 0.4969, 0.4971, 0.9981], ["Ga", 0.6557, 0.828, 0.9984], ["Ga", 0.5004, 0.0022, 0.0023], ["Ga", 0.6602, 0.3349, 0.9981], ["Ga", 0.8344, 0.6672, 0.0068], ["Ga", 0.8341, 0.1676, 0.9966], ["N", 0.1566, 0.6668, 0.0152], ["N", 0.3306, 0.9992, 0.0141], ["N", 0.1607, 0.1675, 0.0141], ["N", 0.331, 0.4979, 0.0133], ["N", 0.5018, 0.8361, 0.016], ["N", 0.4957, 0.3326, 0.0132], ["N", 0.6637, 0.6648, 0.0129], ["N", 0.8291, 0.9973, 0.0115], ["N", 0.6715, 0.174, 0.0126], ["N", 0.8254, 0.4964, 0.0144], ["N", 0.0035, 0.8352, 0.0124], ["N", 0.9956, 0.3366, 0.0119], ["Ga", 0.1636, 0.6668, 0.0561], ["Ga", 0.3325, 0.9995, 0.0555], ["Ga", 0.166, 0.1674, 0.0555], ["Ga", 0.3327, 0.4981, 0.0553], ["Ga", 0.5014, 0.8346, 0.0568], ["Ga", 0.4998, 0.3332, 0.0551], ["Ga", 0.6643, 0.6663, 0.0558], ["Ga", 0.8326, 0.0002, 0.0543], ["Ga", 0.6686, 0.1686, 0.0548], ["Ga", 0.8323, 0.4973, 0.0561], ["Ga", 0.0033, 0.8357, 0.0556], ["Ga", 0.9992, 0.3339, 0.0543], ["N", 0.0, 0.5, 0.0694], ["N", 0.1667, 0.8333, 0.0694], ["N", 0.0, 0.0, 0.0694], ["N", 0.1667, 0.3333, 0.0694], ["N", 0.3333, 0.6667, 0.0694], ["N", 0.3333, 0.1667, 0.0694], ["N", 0.5, 0.5, 0.0694], ["N", 0.6667, 0.8333, 0.0694], ["N", 0.5, 0.0, 0.0694], ["N", 0.6667, 0.3333, 0.0694], ["N", 0.8333, 0.6667, 0.0694], ["N", 0.8333, 0.1667, 0.0694], ["Ga", 0.0, 0.5, 0.1114], ["Ga", 0.1667, 0.8333, 0.1114], ["Ga", 0.0, 0.0, 0.1114], ["Ga", 0.1667, 0.3333, 0.1114], ["Ga", 0.3333, 0.6667, 0.1114], ["Ga", 0.3333, 0.1667, 0.1114], ["Ga", 0.5, 0.5, 0.1114], ["Ga", 0.6667, 0.8333, 0.1114], ["Ga", 0.5, 0.0, 0.1114], ["Ga", 0.6667, 0.3333, 0.1114], ["Ga", 0.8333, 0.6667, 0.1114], ["Ga", 0.8333, 0.1667, 0.1114], ["N", 0.1667, 0.6667, 0.1252], ["N", 0.3333, 1.0, 0.1252], ["N", 0.1667, 0.1667, 0.1252], ["N", 0.3333, 0.5, 0.1252], ["N", 0.5, 0.8333, 0.1252], ["N", 0.5, 0.3333, 0.1252], ["N", 0.6667, 0.6667, 0.1252], ["N", 0.8333, 1.0, 0.1252], ["N", 0.6667, 0.1667, 0.1252], ["N", 0.8333, 0.5, 0.1252], ["N", 0.0, 0.8333, 0.1252], ["N", 1.0, 0.3333, 0.1252], ["Ga", 0.1667, 0.6667, 0.1671], ["Ga", 0.3333, 1.0, 0.1671], ["Ga", 0.1667, 0.1667, 0.1671], ["Ga", 0.3333, 0.5, 0.1671], ["Ga", 0.5, 0.8333, 0.1671], ["Ga", 0.5, 0.3333, 0.1671], ["Ga", 0.6667, 0.6667, 0.1671], ["Ga", 0.8333, 1.0, 0.1671], ["Ga", 0.6667, 0.1667, 0.1671], ["Ga", 0.8333, 0.5, 0.1671], ["Ga", 0.0, 0.8333, 0.1671], ["Ga", 1.0, 0.3333, 0.1671], ["N", 0.0, 0.5, 0.1809], ["N", 0.1667, 0.8333, 0.1809], ["N", 0.0, 0.0, 0.1809], ["N", 0.1667, 0.3333, 0.1809], ["N", 0.3333, 0.6667, 0.1809], ["N", 0.3333, 0.1667, 0.1809], ["N", 0.5, 0.5, 0.1809], ["N", 0.6667, 0.8333, 0.1809], ["N", 0.5, 0.0, 0.1809], ["N", 0.6667, 0.3333, 0.1809], ["N", 0.8333, 0.6667, 0.1809], ["N", 0.8333, 0.1667, 0.1809], ["Ga", 0.0, 0.5, 0.2229], ["Ga", 0.1667, 0.8333, 0.2229], ["Ga", 0.0, 0.0, 0.2229], ["Ga", 0.1667, 0.3333, 0.2229], ["Ga", 0.3333, 0.6667, 0.2229], ["Ga", 0.3333, 0.1667, 0.2229], ["Ga", 0.5, 0.5, 0.2229], ["Ga", 0.6667, 0.8333, 0.2229], ["Ga", 0.5, 0.0, 0.2229], ["Ga", 0.6667, 0.3333, 0.2229], ["Ga", 0.8333, 0.6667, 0.2229], ["Ga", 0.8333, 0.1667, 0.2229], ["N", 0.1667, 0.6667, 0.2366], ["N", 0.3333, 1.0, 0.2366], ["N", 0.1667, 0.1667, 0.2366], ["N", 0.3333, 0.5, 0.2366], ["N", 0.5, 0.8333, 0.2366], ["N", 0.5, 0.3333, 0.2366], ["N", 0.6667, 0.6667, 0.2366], ["N", 0.8333, 1.0, 0.2366], ["N", 0.6667, 0.1667, 0.2366], ["N", 0.8333, 0.5, 0.2366], ["N", 0.0, 0.8333, 0.2366], ["N", 1.0, 0.3333, 0.2366], ["H", 0.3333, 1.0, 0.2585], ["H", 0.1667, 0.1667, 0.2585], ["H", 0.3333, 0.5, 0.2585], ["H", 0.5, 0.8333, 0.2585], ["H", 0.6667, 0.6667, 0.2585], ["H", 0.6667, 0.1667, 0.2585], ["H", 0.8333, 0.5, 0.2585], ["H", 0.0, 0.8333, 0.2585], ["H", 1.0, 0.3333, 0.2585], ["O", 0.8168, 0.7399, 0.9178], ["O", 0.5834, 0.0099, 0.8498], ["O", 0.1364, 0.2704, 0.6994], ["Tb", 0.5134, 0.3871, 0.731], ["Mg", 0.911, 0.4274, 0.8714], ["Tb", 0.4349, 0.3011, 0.9295], ["O", 0.5759, 0.4755, 0.8987], ["O", 0.7123, 0.5132, 0.7744], ["Tb", 0.029, 0.3459, 0.7285], ["O", 0.328, 0.7395, 0.6907], ["O", 0.1851, 0.0898, 0.7694], ["O", 0.6073, 0.3409, 0.8354], ["Mg", 0.8265, 0.9208, 0.7349], ["Mg", 0.1944, 0.7364, 0.7196], ["O", 0.7527, 0.9128, 0.7955], ["O", 0.6508, 0.7865, 0.8733], ["O", 0.2024, 0.9374, 0.7093], ["Tb", 0.1517, 0.4155, 0.838], ["Tb", 0.172, 0.1056, 0.8588], ["O", 0.4257, 0.1023, 0.9149], ["O", 0.6386, 0.8017, 0.9589], ["O", 0.3052, 0.1632, 0.9623], ["O", 0.5689, 0.0773, 0.6951], ["O", 0.0232, 0.8976, 0.8329], ["Tb", 0.0194, 0.8395, 0.6712], ["O", 0.1894, 0.557, 0.7356], ["O", 0.0881, 0.9074, 0.8866], ["Mg", 0.321, 0.5262, 0.9539], ["Mg", 0.6806, 0.1727, 0.6604], ["Tb", 0.3032, 0.9719, 0.76], ["O", 0.1426, 0.3058, 0.6404], ["O", 0.6723, 0.1377, 0.7823], ["O", 0.1415, 0.4138, 0.7888], ["Tb", 0.3838, 0.8376, 0.9363], ["O", 0.1586, 0.3483, 0.959], ["O", 0.8877, 0.3809, 0.7577], ["Tb", 0.582, 0.6612, 0.9178], ["Tb", 0.5154, 0.8608, 0.6646], ["Tb", 0.9682, 0.1422, 0.6654], ["O", 0.4887, 0.5344, 0.697], ["O", 0.6465, 0.3484, 0.9574], ["O", 0.0062, 0.9962, 0.9593], ["Tb", 0.5144, 0.4671, 0.8536], ["Tb", 0.9712, 0.9676, 0.7938], ["Mg", 0.7132, 0.9903, 0.877], ["O", 0.4963, 0.4877, 0.638], ["O", 0.461, 0.7067, 0.7973], ["O", 0.3154, 0.7998, 0.8815], ["O", 0.3178, 0.6821, 0.9681], ["Tb", 0.5686, 0.9115, 0.7747], ["O", 0.3563, 0.2253, 0.7015], ["O", 0.1991, 0.8511, 0.9573], ["O", 0.8046, 0.1333, 0.6396], ["Tb", 0.17, 0.994, 0.9312], ["Tb", 0.8628, 0.4703, 0.6726], ["O", 0.3329, 0.0444, 0.8507], ["O", 0.926, 0.6136, 0.86], ["Tb", 0.159, 0.8055, 0.8509], ["O", 0.6986, 0.6288, 0.8287], ["O", 0.084, 0.4253, 0.8837], ["O", 0.0023, 0.6563, 0.6999], ["O", 0.4828, 0.1909, 0.7517], ["Tb", 0.4617, 0.7681, 0.8424], ["Tb", 0.2602, 0.3039, 0.7873], ["O", 0.939, 0.9598, 0.6993], ["Tb", 0.8944, 0.6083, 0.745], ["Tb", 0.6506, 0.6743, 0.7832], ["Tb", 0.2317, 0.6511, 0.7823], ["Tb", 0.3704, 0.0565, 0.6756], ["O", 0.6249, 0.81, 0.7386], ["O", 0.8424, 0.1558, 0.9557], ["O", 0.8999, 0.0713, 0.8953], ["O", 0.427, 0.4831, 0.7599], ["Tb", 0.8229, 0.9542, 0.9368], ["Tb", 0.1387, 0.0984, 0.7226], ["Tb", 0.7952, 0.4948, 0.8176], ["O", 0.1907, 0.8454, 0.6452], ["O", 0.804, 0.3558, 0.906], ["O", 0.483, 0.4966, 0.9578], ["Tb", 0.522, 0.1235, 0.8209], ["O", 0.8669, 0.7949, 0.7582], ["O", 0.364, 0.6888, 0.6383], ["O", 0.2183, 0.2158, 0.9031], ["O", 0.3155, 0.3142, 0.8316], ["O", 0.9588, 0.1299, 0.7517], ["O", 0.1081, 0.7402, 0.763], ["O", 0.2063, 0.644, 0.8305], ["O", 0.6877, 0.3366, 0.6435], ["Tb", 0.8579, 0.7738, 0.8693], ["O", 0.0292, 0.5194, 0.6422], ["O", 0.8628, 0.2848, 0.695], ["O", 0.0055, 0.991, 0.6418], ["O", 0.3716, 0.627, 0.9186], ["O", 0.8466, 0.6584, 0.646], ["Mg", 0.4491, 0.0078, 0.8817], ["O", 0.9592, 0.5428, 0.9615], ["Tb", 0.686, 0.2285, 0.7336], ["Tb", 0.0531, 0.2698, 0.9178], ["Mg", 0.2017, 0.6725, 0.6566], ["Tb", 0.4108, 0.6448, 0.7255], ["O", 0.5027, 0.0178, 0.6404], ["Tb", 0.898, 0.2339, 0.7933], ["Tb", 0.65, 0.6349, 0.6633], ["O", 0.045, 0.1717, 0.8184], ["O", 0.5949, 0.9771, 0.909], ["O", 0.3784, 0.9202, 0.7994], ["O", 0.7181, 0.435, 0.7139], ["O", 0.6676, 0.8171, 0.6435], ["O", 0.9088, 0.3656, 0.8305], ["Mg", 0.2597, 0.601, 0.8872], ["Tb", 0.3236, 0.3469, 0.6666], ["O", 0.3652, 0.5543, 0.8587], ["Tb", 0.6612, 0.1682, 0.9341], ["Tb", 0.8145, 0.5261, 0.9306], ["O", 0.5211, 0.007, 0.9642], ["O", 0.3347, 0.177, 0.6427], ["O", 0.3769, 0.8229, 0.7466]]}, "definitions": "The barrier for holes is the channel's valence edge less the insulator's, and that for electrons is the insulator's conduction edge less the channel's. By our own rule, the glass's valence edge passes over one filled level for every 20 anions, which in oxides usually puts it 0.2 to 0.7 eV under the highest, and with nitrogen can put it further. Its conduction edge passes over up to as many empty levels that are spread over fewer than ten atoms.", "run_times": ["r²SCAN and HSE06 on the channel's crystal in our DFT code (4 atoms): 11 s on 16 vCPUs (Intel Xeon).", "melt, quench and vibrations of the glass with PET-MAD, 6 runs (96 atoms): 1,300 to 1,656 s each on 4 vCPUs (AMD EPYC).", "r²SCAN relaxation of the glass in our DFT code, 6 runs (96 atoms): 92 to 637 s each on 16 vCPUs (AMD EPYC, Intel Xeon).", "levels of the glass in our DFT code, once with HSE06 and twice with dielectric-dependent PBE0, 6 runs (96 atoms): 209 to 349 s each on 16 vCPUs (AMD EPYC, Intel Xeon).", "melt and quench of the insulator on the channel with PET-MAD, 10 runs (285 atoms): 995 to 2,160 s each on 16 vCPUs (AMD EPYC, Intel Xeon).", "r²SCAN relaxation of the stack in our DFT code, 10 runs (375 atoms): 331 to 1,245 s each on 16 vCPUs (AMD EPYC, Intel Xeon)."]}